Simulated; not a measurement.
{"formula": "Ni7GaSb2As2", "space_group": "I4/mmm", "property": "Bader charges", "method": {"name": "r²SCAN, with Bader's analysis of the density", "program": "our DFT code", "known_error": "In our tests on over 100 crystals, our DFT code's and VASP's mean charges of an element differed by 0.01 e in the median, and by about 0.3 e at most, in perchlorates, where our DFT code's match a calculation with all the electrons."}, "notes": ["Sites are numbered by element in the order of the structure's list, and are given only where an element's atoms differ by 0.05 e or more.", "A Bader charge is not an oxidation state: in a salt it's usually smaller, and in an alloy it also counts how the atoms share the space.", "Our own script averages the atoms' charges, and gives any maximum of the density on a bond between two like atoms of a non-metal or metalloid to those atoms.", "Electrons between the atoms, as in an electride, count as an atom's unless the density has a maximum there.", "The values leave out spin–orbit coupling."], "values": {"mean_charges_e": {"Ni": -0.09, "Ga": 0.43, "Sb": 0.26, "As": -0.15}, "charges_of_unlike_sites_e": {"Ni1": -0.16, "Ni2": -0.17, "Ni3": -0.04}, "mean_basin_volumes_Å3": {"Ni": 12.2, "Ga": 11.2, "Sb": 22.2, "As": 20.2}}, "structure": {"cell": {"a": 3.594, "c": 28.138}, "sites": [["Ni", "2a", 0, 0, 0], ["Ni", "4e", 0, 0, 0.1954], ["Ni", "8g", 0, 0.5, 0.0621], ["Ga", "2b", 0, 0, 0.5], ["Sb", "4e", 0, 0, 0.288], ["As", "4e", 0, 0, 0.113]], "relaxed_in": "r²SCAN", "starting_structure": "a calculated one from the Alexandria database"}, "ground_state": {"method": "r²SCAN", "program": "our DFT code", "energy_above_hull_meV_per_atom": 61, "magnetic_order": "none"}, "run_times": {"this_property": ["Our DFT code, r²SCAN single point with Bader charges (12 atoms, 484 k-points): 48 s on 4 vCPUs (Intel Xeon)."]}}